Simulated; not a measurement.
{"formula": "Ti5CuZn4", "space_group": "Pmma", "property": "altermagnetism and spin splitting", "method": {"name": "r²SCAN", "program": "dft", "known_error": "Its classing of a given order agreed with a second analysis for all 137 antiferromagnets in our tests, so it is as sure as the calculated order and structure."}, "notes": ["These values belong to the calculated collinear order, which may well not be the real one, and another order would have others.", "In the calculated order, spins are parallel out to 2.96 Å, and opposed in all of the Ti3–Ti3 pairs at 3.68 Å and in all of the Ti2–Ti2 pairs at 3.72 Å. An element's sites are numbered as they come in the structure. The real crystal's pattern can be another.", "The remaining notes are on the crystal's structure and ground state.", "r²SCAN can give a metal moments that are too large, or that the real one lacks, and can choose the wrong order."], "caution": "The crystal's structure or ground state is in some doubt; see the notes after the results.", "structure": {"cell": {"a": 4.436, "b": 14.586, "c": 4.706}, "sites": [["Ti", "2e", 0.25, 0, 0.1809], ["Ti", "4k", 0.25, 0.2023, 0.1828], ["Ti", "4k", 0.25, 0.4055, 0.1881], ["Cu", "2f", 0.25, 0.5, 0.6686], ["Zn", "4k", 0.25, 0.1009, 0.6743], ["Zn", "4k", 0.25, 0.3042, 0.677]], "relaxed_in": "r²SCAN", "starting_structure": "a calculated one from the Alexandria database"}, "values": {"is_altermagnet": false, "largest_spin_moment_within_a_sphere_μB": 0.9}, "ground_state": {"method": "r²SCAN", "program": "dft", "energy_above_hull_meV_per_atom": 31, "magnetic_order": "antiferromagnetic", "kind_of_order_is_decided_in_this_method": false}, "notes_on_the_results": {"notes": ["It isn't an altermagnet, since a translation takes one spin's atoms to the other's, which makes the two spins' bands the same at every k-point. None of the orders that were searched is one.", "The remaining notes are on the crystal's structure and ground state.", "The crystal's relaxation began in space group P4/mmm with 10 atoms in the primitive cell, and didn't keep that symmetry.", "The magnetic order is undecided, since the lowest states are too close to rank with confidence.", "Against the structure on which the magnetic orders were first compared, the lowest one's relaxation strains the crystal by up to 3.0% and shifts atoms by up to 0.37 Å."]}}